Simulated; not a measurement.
{"formula": "BaRhAuBi2", "space_group": "P2_1/m", "property": "band gap", "method": {"name": "HSE06, without phonons or spin–orbit coupling, but for the values that name the coupling", "program": "dft", "known_error": "In our tests HSE06 closed several narrow gaps, of up to 0.3 eV, and an optical one of 0.75 eV. A zero can also be false where the real crystal has a lower symmetry."}, "values": {"band_gap_eV": 0.0, "band_gap_with_spin_orbit_eV": 0.0}, "structure": {"cell": {"a": 4.943, "b": 4.915, "c": 10.831, "beta": 91.05}, "sites": [["Ba", "2e", 0.2401, 0.25, 0.2435], ["Rh", "2e", 0.2532, 0.25, 0.611], ["Au", "2e", 0.7886, 0.25, 1], ["Bi", "2e", 0.2824, 0.25, 0.857], ["Bi", "2e", 0.7492, 0.25, 0.5003]], "relaxed_in": "r²SCAN+rVV10", "starting_structure": "a calculated one from the Open Quantum Materials Database"}, "ground_state": {"method": "r²SCAN+rVV10", "program": "dft", "energy_above_hull_meV_per_atom": 56, "band_gap_eV": 0.0, "band_gap_with_spin_orbit_eV": 0.0, "magnetic_order": "none"}, "notes_on_the_results": {"notes": ["When HSE06 is made self-consistent with spin–orbit coupling, there is still no gap."]}, "run_times": {"this_property": ["HSE06 single point with band energies (10 atoms, 64 k-points, bands at 7 k-points): 54 s on 16 vCPUs (Intel Xeon).", "r²SCAN+SOC single point with band energies (10 atoms, 100 k-points, with a search for the band edges over many further k-points): 66 s on 16 vCPUs (Intel Xeon).", "HSE06+SOC single point with band energies (10 atoms, 64 k-points, bands at 2 k-points): 6.8 min on 32 vCPUs (Intel Xeon).", "r²SCAN single point (10 atoms, 40 k-points): 12 s on 4 vCPUs (Intel Xeon).", "r²SCAN single point (10 atoms, 360 k-points): 27 s on 16 vCPUs (Intel Xeon).", "r²SCAN single point with band energies (10 atoms, 160 k-points, bands at 244 k-points): 20 s on 16 vCPUs (Intel Xeon).", "Together these used 4.4 vCPU-hours."]}}